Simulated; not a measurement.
{"formula": "Y5CoBi2", "space_group": "Pnma", "property": "relaxed structure and formation energy", "method": {"name": "r²SCAN+rVV10", "program": "our DFT code", "known_error": "On compounds with a large volume per atom in our tests, it missed measured formation enthalpies by 0.06 eV per atom and volumes by 1.7% on average. Its competing phases and elements may have used one too. Put on one zero, their energies agreed within 0.13 meV per atom in nine of ten, but about one magnetic run in fifty ended in another state."}, "notes": ["A learned potential took the relaxation's first steps, and DFT finished it. No distortion of lower symmetry was looked for, except any that an order of spins or orbitals brings, so the crystal may be unstable against one.", "The values with spin–orbit coupling rest on a further run, with no atom moved and the spins started along c. All the others leave it out. In our tests on six compounds, our DFT code and VASP differed by 0.01 eV per atom on average in the coupling's effect on the formation energy.", "The hull is built from a list of measured and predicted phases of these elements, in the same method. Most of those were relaxed by a learned potential and then loosely by DFT, which in a few left the potential's cell as it was.", "In our tests the cohesive energies of 22 transition metals missed by 0.4 eV per atom on average, and a compound carries its elements' errors in proportion.", "Without spin–orbit coupling, which lowers free atoms of Tl, Pb, Bi and Po, the cohesive energy is too high.", "The states at the Fermi level are averaged over about 0.1 eV.", "A label such as Y1 counts that element's sites, in the structure's order.", "Our list of phases has no other structure of this formula, so none was compared.", "r²SCAN puts the magnetic metals Cr, Fe and Co too low in energy beside many of their compounds, so one that has been made can seem unstable, most of all where that element is among its competing phases. In our tests, the formation energies of CoSb, Co₂P, Zr₂Co, HfCo₂, FeGe, FeSi and Cr₃Si lay about 0.1 to 0.2 eV per atom above measured ones, but those of Pt's alloys with Cr or Fe (CrPt₃, FePt, FePt₃ and Fe₃Pt) lay about as far below.", "r²SCAN+rVV10 can give a metal moments that are too large, or that the real one lacks, and can choose the wrong order."], "caution": "Some of these results are doubtful; see the notes after them.", "structure": {"cell": {"a": 12.218, "b": 9.028, "c": 7.922}, "sites": [["Y", "4c", 0.0024, 0.25, 0.0559], ["Y", "4c", 0.1905, 0.25, 0.6157], ["Y", "4c", 0.296, 0.25, 0.1547], ["Y", "8d", 0.0649, 0.5402, 0.3231], ["Co", "4c", 0.0094, 0.25, 0.4287], ["Bi", "8d", 0.1722, 0.0093, 0.9272]], "relaxed_in": "r²SCAN+rVV10", "before_relaxation": {"source": "a calculated one from the Materials Cloud three-dimensional crystals database, as copied in the data set Massive Atomic Diversity", "space_group": "Pnma", "cell": {"a": 12.205, "b": 8.773, "c": 7.885}, "sites": [["Y", "4c", 0.0026, 0.25, 0.0485], ["Y", "4c", 0.1906, 0.25, 0.6183], ["Y", "4c", 0.3001, 0.25, 0.1519], ["Y", "8d", 0.0634, 0.536, 0.323], ["Co", "4c", 0.0094, 0.25, 0.4333], ["Bi", "8d", 0.1736, 0.0084, 0.928]]}}, "values": {"formation_energy_eV_per_atom": -0.644, "energy_above_hull_meV_per_atom": 0, "cohesive_energy_eV_per_atom": 4.62, "band_gap_eV": 0.0, "states_at_fermi_level_per_eV_per_atom": 0.5, "unenhanced_sommerfeld_coefficient_mJ_per_K2_per_mol_of_atoms": 1.18, "density_g_per_cm3": 7.0, "volume_Å3_per_atom": 27.31, "magnetic_order": "ferrimagnetic", "kind_of_order_is_decided_in_this_method": false, "net_moment_μB_per_formula_unit": 0.32, "formation_energy_with_spin_orbit_eV_per_atom": -0.627, "band_gap_with_spin_orbit_eV": 0.0, "states_at_fermi_level_with_spin_orbit_per_eV_per_atom": 0.52, "dimensions_of_bonding": 3, "is_polar": false, "nearest_neighbours_Å": {"Y–Co": 2.66, "Y–Bi": 3.17}, "neighbours": {"Y1": "1 Co at 2.95 Å, 4 Bi at 3.17 Å and 6 Y at 3.41 to 3.67 Å", "Y2": "1 Co at 2.66 Å, 4 Bi (2 at 3.24 and 2 at 3.30 Å) and 2 Y at 3.68 Å", "Y3": "1 Co at 2.69 Å, 4 Bi (2 at 3.20 and 2 at 3.21 Å) and 4 Y (1 at 3.41, 2 at 3.66 and 1 at 3.67 Å)", "Y4": "2 Co at 2.83 and 2.88 Å (109° apart), 8 Y at 3.30 to 3.90 Å and 3 Bi (1 at 3.33, 1 at 3.43 and 1 at 3.52 Å)", "Co": "7 Y at 2.66 to 2.95 Å", "Bi": "9 Y at 3.17 to 3.52 Å"}, "lowest_mixture_of_other_formulas": [{"formula": "Y5Bi3", "space_group": "Pnma", "share_of_atoms": 0.616, "formation_energy_eV_per_atom": -0.889, "structure_is_from": "the Materials Project"}, {"formula": "Y12Co5Bi", "space_group": "Immm", "share_of_atoms": 0.344, "formation_energy_eV_per_atom": -0.208, "structure_is_from": "the Materials Project"}, {"formula": "Y3Co8", "space_group": "Im-3m", "share_of_atoms": 0.041, "formation_energy_eV_per_atom": -0.135, "structure_is_by_analogy": true}], "energy_above_that_mixture_meV_per_atom": -19}, "notes_on_the_results": {"notes": ["The formation energy is relative to hcp Y (ferromagnetic in r²SCAN+rVV10, unlike the real metal; the moments lower it by about 40 meV per atom), ferromagnetic fcc Co (lower in r²SCAN+rVV10 than its usual form) and rhombohedral Bi.", "The relaxed crystal is itself among the listed phases, one built by analogy with a form of Tb₅CoBi₂.", "The magnetic order is undecided, since the lowest states are too close to rank with confidence."]}, "run_times": {"relaxation_and_ground_state": ["The learned potential PET-OMat, first guess at the structure, which DFT may not use (32 atoms): 6 s on 4 vCPUs (AMD EPYC).", "Our DFT code, r²SCAN+rVV10 single point, 15 runs: from 31 s (32 atoms, 72 k-points, light settings) to 4.9 min (32 atoms, 96 k-points, spin-polarised) on 16 vCPUs (AMD EPYC), summing to 34 min.", "Our DFT code, r²SCAN+rVV10 single point (128 atoms, 24 k-points, spin-polarised, light settings): 5.1 min on 32 vCPUs (AMD EPYC).", "Our DFT code, r²SCAN+rVV10 relaxation, 2 runs (32 atoms, spin-polarised): 3.3 min (48 k-points, 7 steps) and 5.1 min (54 k-points, 5 steps) on 16 vCPUs (AMD EPYC).", "Our DFT code, r²SCAN+rVV10 single point with band energies (32 atoms, 96 k-points, bands at 72 k-points, spin-polarised): 3.6 min on 16 vCPUs (AMD EPYC).", "Our DFT code, r²SCAN+rVV10 single point with density of states (32 atoms, 24 k-points, 192-point k-mesh for the density of states, spin-polarised): 78 s on 16 vCPUs (AMD EPYC).", "Our DFT code, r²SCAN+rVV10+SOC single point with density of states (32 atoms, 24 k-points, 192-point k-mesh for the density of states): 48 min on 16 vCPUs (AMD EPYC).", "Together these used 28 vCPU-hours."]}}